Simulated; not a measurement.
{"step": "CH2OH* → CHOH* + H*", "face": "Mo₃Si(110)", "about": "Part of a network of reactions for the thermal atomic layer deposition of Mo3Si on itself. The slab was cut from the crystal at rev-vdW-DF2's lattice (a = 4.891 Å), and is 6.7 Å thick, with its lowest 44% of atoms held and Si outermost. In rev-vdW-DF2 it had the lowest surface energy of 15 endings of 5 low-index faces that aren't polar, each in its smallest cell, at chemical potentials midway between those of the film's equilibria with its two neighbouring solids. In rev-vdW-DF2's tests of this slab with Cl, CO and an adatom, a finer k-mesh than the energies' moved an energy of adsorption by up to 0.008 eV (0.5%), a wider cell (where the site was the same) by 0.005 eV (0.3%), and more held layers by 0.05 eV (3.1%), where the percentages are of those energies' mean size.", "method": "Plane-wave PAW DFT in our DFT code. rev-vdW-DF2 made the structures and vibrations, from starts that learned potentials proposed, and r²SCAN+rVV10, optB88-vdW and RPBE are single points on those structures. optB88-vdW is close kin to rev-vdW-DF2, so their agreement shows little, and RPBE has no dispersion, so it binds large fragments too weakly. A star marks what is adsorbed. Each fragment is alone in its cell on a clean face, where a film that grows is crowded and rough. Energies are electronic, with no zero-point energy unless they say so. The slab is Mo48Si24, with its lowest 32 atoms held, in a cell of 1.35 nm² by 22.5 Å, with a dipole correction. Its k-mesh is 2×2 shifted for structures and 3×3 shifted for energies, which are extrapolated from a Gaussian smearing of 0.2 eV. Each energy had a search for lower electronic states. rev-vdW-DF2's also tested for a magnet, and the other methods have spin only where it found one. Wavenumbers are with the slab held still, so by the reduced mass the stretch of a bond to one of its atoms is too low, by up to about half where that atom is much the lighter. Reactants and products are each at their lowest found, and apart, from runs that aren't among those timed here. Atoms count as bonded within 1.22 times the sum of their covalent radii plus 0.1 Å, and hollows of different stacking aren't told apart.", "search": "The learned potential PET-MAD began 18 scans and 40 guesses with the bonds half made, and refined the lowest, which it also tried at 24 other places. Another learned potential climbed from 32 copies of the lowest tops. DFT tried 4 of the lowest paths, and a lower one may exist. Moves between sites and conformers are taken to be faster than the step. One calculator jumped between all these structures, which is the likely cause of any warning on its trajectory's energy.", "known_errors": ["Against 15 barriers of small molecules on Ru, Rh, Ir and NiAl, derived from measurements (three are those of functionals that match molecular beams, one of them RPBE), the mean absolute error was 0.41 eV (46% of the mean size) in rev-vdW-DF2, 0.50 (55%) in r²SCAN+rVV10, 0.35 (39%) in optB88-vdW and 0.16 (18%) in RPBE. On average rev-vdW-DF2 put the 7 from the gas 0.56 eV (77%) too low, the 5 splittings on the surface 0.29 eV (31%) too low and the 3 recombinations 0.28 eV (22%) too high. In rev-vdW-DF2, 29 differences between them of over 0.2 eV (0.87 on average) were 58% off, and 86% had the right sign. So rev-vdW-DF2 missed our pass mark (0.2 eV and 25%, with differences under 50% off and 85% right in sign). RPBE met it. Trends between faces are barely tested. No measured case had a halogen, a precursor or a large ligand, or was on Mo or a silicide.", "A random 162 steps were searched again on PET-MAD alone, about three times as hard and from another seed. In rev-vdW-DF2 its top was over 0.1 eV lower (about 14% of a typical barrier) in 24, and that much higher in 11. Only 10 of the lower ones were converged saddles that lead to the products, and those were at most 0.5 eV lower.", "As a test of the program alone, VASP made r²SCAN+rVV10 single points on the same structures for 1099 steps of smaller fragments without spin. Its barriers differed from our DFT code's by a mean 0.004 eV (0.6% of their mean size), and by at most 0.03."], "outcome": "The top is a saddle that was converged on DFT's forces, with a negative curvature along its mode. DFT relaxations from its two sides gave the structures before and after it. Those could stop at 0.05 eV/Å, so either may be a shelf and no true minimum.", "top_above_the_reactants_eV": {"rev-vdW-DF2": 0.94, "r²SCAN+rVV10": 1.07, "optB88-vdW": 1.02, "RPBE": 0.94, "range": "0.13 eV, 13% of their mean size (0.13 eV without RPBE)"}, "reaction_energy_eV": {"rev-vdW-DF2": 0.51, "r²SCAN+rVV10": 0.56, "optB88-vdW": 0.58, "RPBE": 0.71, "range": "0.20 eV, 34% of their mean size (0.07 eV without RPBE)", "signs": "agree"}, "rates": {"about": "By transition-state theory, at kT/h over the highest in free energy of the top and the two sides, with no tunnelling, diffusion or count of equivalent paths. Where two fragments meet, a constant is per site, and is to be multiplied by both coverages. The adsorbate's atoms vibrate harmonically on a rigid slab, with imaginary modes and those under 50 cm⁻¹ raised to that, which understates the entropy of what is loosely bound.", "°C": [200, 300, 400], "forward": {"rev-vdW-DF2_zero_point_change_to_the_top_eV": -0.18, "rev-vdW-DF2_prefactor_over_the_top_at_300_°C_per_s": "8.9e+12", "log10_rate_constant_per_s": {"rev-vdW-DF2": [4.7, 6.2, 7.3], "r²SCAN+rVV10": [3.3, 5.0, 6.3], "optB88-vdW": [3.9, 5.5, 6.7], "RPBE": [4.7, 6.2, 7.3], "range": [1.4, 1.2, 1.0], "range_without_RPBE": [1.4, 1.2, 1.0]}}, "backward": {"rev-vdW-DF2_zero_point_change_to_the_top_eV": -0.05, "rev-vdW-DF2_prefactor_over_the_top_at_300_°C_per_s": "4.9e+13", "log10_rate_constant_per_s": {"rev-vdW-DF2": [9.5, 10.3, 10.9], "r²SCAN+rVV10": [8.6, 9.5, 10.2], "optB88-vdW": [9.5, 10.3, 10.9], "RPBE": [11.6, 12.0, 12.3], "range": [3.0, 2.5, 2.1], "range_without_RPBE": [0.9, 0.8, 0.7]}}}, "in_rev-vdW-DF2": {"apart": {"CH2OH*": "C to 1 Si; O to 1 Mo", "CHOH*": "C to 1 Mo and 1 Si; O to 1 Mo", "H*": "H to 3 Mo"}, "along_the_path": {"before": {"eV_against_the_top_on_the_structures_mesh": -0.56, "parting_C1–H2_Å": 1.16, "bonded": "C to 1 Si; H to 1 Mo"}, "top": {"eV_against_the_top_on_the_structures_mesh": 0.0, "parting_C1–H2_Å": 1.76, "bonded": "C to 1 Mo and 1 Si; H to 1 Mo"}, "after": {"eV_against_the_top_on_the_structures_mesh": -0.17, "parting_C1–H2_Å": 2.31, "bonded": "C to 1 Mo and 1 Si; H to 1 Mo and 1 Si"}}, "at_the_top": {"bonds_to_the_slab_Å": {"C1–Si(s)": [1.93], "C1–Mo(s)": [2.37], "H2–Mo(s)": [1.78]}, "own_bonds_Å": {"C1–H3": 1.1, "C1–O4": 1.38, "O4–H5": 0.98}, "bader_charge_e": -0.84, "bader_charges_e": {"C1": -0.2, "H2": -0.18, "H3": 0.06, "O4": -1.05, "H5": 0.53}, "work_function_eV": {"clean": 4.7, "with_it": 4.83}, "d_band_centre_of_the_bonded_atoms_when_clean_eV": -0.28, "largest_move_of_a_slab_atom_Å": 0.14, "wavenumbers_cm-1": "786i 99 131 283 295 443 512 562 938 1055 1167 1345 1678 3001 3404", "structure_Å": "C1 0.00 0.00 1.47; H2 -1.33 1.08 1.07; H3 -0.73 -0.68 1.93; O4 0.62 0.73 2.46; H5 1.24 1.36 2.03; Mo(s) -0.61 1.07 -0.55; Si(s) 1.04 -0.86 0.09"}}, "run_times": ["a search for a fragment's poses with the learned potential PET-MAD (77 atoms): 190 s on 16 vCPUs (AMD EPYC).", "a search for a step's saddles with the learned potential PET-MAD (77 atoms): 1,752 s on 16 vCPUs (AMD EPYC).", "rev-vdW-DF2 search for a saddle and its ends in our DFT code, with the learned potential PET-MAD choosing the steps, 2 runs (77 atoms): 651 to 779 s each on 16 vCPUs (AMD EPYC).", "rev-vdW-DF2 relaxation of a slab in our DFT code (72 atoms): 31 s on 16 vCPUs (AMD EPYC).", "rev-vdW-DF2 single point on a slab in our DFT code, with a search for lower electronic states, 3 runs (72 to 77 atoms): 19 to 423 s each on 16 vCPUs (AMD EPYC).", "r²SCAN+rVV10 single point on a slab in our DFT code, with a search for lower electronic states, 2 runs (72 to 77 atoms): 95 to 197 s each on 16 vCPUs (AMD EPYC).", "optB88-vdW single point on a slab in our DFT code, with a search for lower electronic states, 2 runs (72 to 77 atoms): 30 to 64 s each on 16 vCPUs (AMD EPYC).", "RPBE single point on a slab in our DFT code, with a search for lower electronic states, 2 runs (72 to 77 atoms): 39 to 59 s each on 16 vCPUs (AMD EPYC).", "searches for saddles and their ends with a learned potential, and not DFT (77 atoms): 21 s on one shared H100.", "rev-vdW-DF2 force constants of an adsorbate by finite differences in our DFT code (77 atoms): 711 s on 16 vCPUs (AMD EPYC)."]}